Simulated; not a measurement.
{"formula": "Sr6Zn2In", "space_group": "Immm", "property": "plasma frequency and Fermi velocity", "method": {"name": "r²SCAN", "program": "The DFT code and BoltzTraP2 26.3.1", "known_error": "In our tests on 28 metals, its plasma frequencies missed the measured ones by 13% in the median and were mostly too high, most of all in the magnets Fe and FeSn, at 1.7 and 2.6 times the measured."}, "notes": ["BoltzTraP2 interpolated the bands from 1000 irreducible k-points. The sums over the Fermi surface are at 300 K, without spin–orbit coupling. The plasma frequency is Drude's, unscreened. All electrons are taken to have one mean free path λ, which isn't calculated. Correlations that make electrons heavier are left out.", "These are the figures of the magnetic order that is given, and can change much with that order.", "The remaining notes are on the crystal's structure and ground state.", "r²SCAN can give a metal moments that are too large, or that the real one lacks, and can choose the wrong order."], "values": {"plasma_frequency_eV": 1.95, "rms_fermi_velocity_1e5_m_per_s": 3.04, "resistivity_times_mean_free_path_1e-16_ohm_m2": 42.6, "lowest_plasma_frequency_eV": 1.81, "highest_plasma_frequency_eV": 2.04, "resistivity_times_mean_free_path_along_best_axis_1e-16_ohm_m2": 39.5, "resistivity_times_mean_free_path_along_worst_axis_1e-16_ohm_m2": 45.8, "spin_polarisation_of_current_percent": 14}, "structure": {"cell": {"a": 10.672, "b": 11.231, "c": 11.626}, "sites": [["Sr", "8l", 0, 0.3157, 0.248], ["Sr", "8m", 0.1887, 0, 0.1648], ["Sr", "8n", 0.2777, 0.3233, 0], ["Zn", "4g", 0, 0.1728, 0], ["Zn", "4i", 0, 0, 0.3903], ["In", "2b", 0, 0.5, 0.5], ["In", "2d", 0.5, 0, 0.5]], "relaxed_in": "r²SCAN", "starting_structure": "a calculated one from the Alexandria database"}, "ground_state": {"method": "r²SCAN", "program": "dft", "energy_above_hull_meV_per_atom": 21, "magnetic_order": "ferromagnetic"}, "notes_on_the_results": {"notes": ["The plasma frequency is 2.04 eV along b, 1.99 along c and 1.81 along a, with a root mean square of 1.95.", "The resistivity times λ is 39.5 × 10⁻¹⁶ Ω m² along c, 43.0 along b and 45.8 along a, with a harmonic mean of 42.6.", "The mean plasma frequency is 1.47 eV for the majority spin and 1.28 eV for the minority spin, which add in squares. In these sums the two spins have 0.33 and 0.28 states per eV and atom, with root-mean-square velocities of 3.14 and 2.92 × 10⁵ m/s. With one relaxation time, the current's spin polarisation is 14%, in favour of the majority spin."]}, "run_times": {"this_property": ["r²SCAN single point with band energies, 10 runs (18 atoms, 192 k-points, spin-polarised): from 84 s (bands at 25 k-points) to 3.5 min (bands at 365 k-points) on 16 vCPUs (AMD EPYC), summing to 28 min.", "BoltzTraP2, band interpolation and Boltzmann transport, 5 runs (18 atoms, 23 bands): from 5 s (25 irreducible k-points) to 13 s (1,000 irreducible k-points) on 4 vCPUs (AMD EPYC), summing to 35 s.", "Together these used 7.5 vCPU-hours."]}}